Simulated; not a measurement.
{"formula": "K2LiPuBr6", "space_group": "P2_1/c", "property": "relaxed structure and formation energy", "method": {"name": "r²SCAN+rVV10", "program": "dft", "known_error": "On compounds of Pa to Cm in our tests, with or without rVV10, it missed over 50 measured formation enthalpies by 0.07 to 0.08 eV per atom and 147 volumes by 2.2% on average."}, "notes": ["A learned potential took the relaxation's first steps, and DFT finished it. No distortion of lower symmetry was looked for, except any that an order of spins or orbitals brings, so the crystal may be unstable against one.", "The values with spin–orbit coupling rest on a further run, with no atom moved and the spins started along c. All the others leave it out. With Pa to Cm we haven't tested the coupling's effect on the formation energy against measurement, and it can differ much between functionals and between programs.", "The hull is built from a list of measured and predicted phases of these elements, in the same method. Most of those were relaxed by a learned potential and then loosely by DFT, which in a few left the potential's cell as it was.", "In our tests the cohesive energies of Th to Cm missed by up to 1 eV per atom.", "The density takes Pu's mass number as 244.", "A label such as Br1 counts that element's sites, in the structure's order.", "The formation energy is relative to bcc K, bcc Li, distorted δ-Pu (not its usual form, antiferromagnetic in r²SCAN+rVV10, unlike the real metal) and solid Br₂.", "Our list of phases has no other structure of this formula, so none was compared.", "A partly filled 5f shell has several states in r²SCAN, and a calculation can end in one that is up to 0.1 eV per atom above the lowest, with another gap and another ranking of the magnetic orders.", "The moments on plutonium are the spins alone, without the orbital moment, which opposes the spin and is usually as large or larger. The real moments on plutonium, and their order, may be quite different, or they may vanish. With five 5f electrons plutonium's real moment is about 1 μB at most, and with six it is zero, so a larger spin here doesn't mean a larger real moment.", "Plutonium has no stable isotope, so this crystal is radioactive.", "With spin–orbit coupling a gap in r²SCAN+rVV10 is usually too narrow, so it needn't be nearer the real one than the gap without.", "r²SCAN+rVV10 can choose the wrong magnetic order, or give one to a crystal that really has none."], "caution": "Some of these results are doubtful; see the notes after them.", "structure": {"cell": {"a": 7.352, "b": 7.883, "c": 12.931, "beta": 123.98}, "sites": [["K", "4e", 0.2176, 0.0827, 0.7479], ["Li", "2a", 0, 0, 0], ["Pu", "2d", 0.5, 0, 0.5], ["Br", "4e", 0.1319, 0.1979, 0.4486], ["Br", "4e", 0.2606, 0.691, 0.4517], ["Br", "4e", 0.3411, 0.021, 0.2409]], "relaxed_in": "r²SCAN+rVV10", "before_relaxation": {"source": "a calculated one from the Alexandria database", "space_group": "P2_1/c", "cell": {"a": 7.596, "b": 7.994, "c": 13.238, "beta": 124.62}, "sites": [["K", "4e", 0.2264, 0.0705, 0.7485], ["Li", "2a", 0, 0, 0], ["Pu", "2d", 0.5, 0, 0.5], ["Br", "4e", 0.1462, 0.2041, 0.4499], ["Br", "4e", 0.2563, 0.6989, 0.4554], ["Br", "4e", 0.3367, 0.0241, 0.2443]]}}, "values": {"formation_energy_eV_per_atom": -1.925, "energy_above_hull_meV_per_atom": 32, "cohesive_energy_eV_per_atom": 3.53, "band_gap_eV": 1.09, "gap_is_direct": true, "least_direct_gap_eV": 1.09, "density_g_per_cm3": 4.32, "volume_Å3_per_atom": 31.07, "magnetic_order": "ferromagnetic", "kind_of_order_is_decided_in_this_method": false, "net_moment_μB_per_formula_unit": 5.0, "formation_energy_with_spin_orbit_eV_per_atom": -1.911, "band_gap_with_spin_orbit_eV": 0.86, "dimensions_of_bonding": 3, "is_polar": false, "nearest_neighbours_Å": {"Li–Br": 2.7, "Pu–Br": 2.86, "K–Br": 3.26}, "neighbours": {"K": "8 Br at 3.26 to 3.73 Å [1 more Br at 4.27 Å]", "Li": "6 Br (2 at 2.70, 2 at 2.77 and 2 at 2.79 Å) [LiBr₆ octahedron]", "Pu": "6 Br (4 at 2.86 and 2 at 2.87 Å) [PuBr₆ octahedron]", "Br1": "1 Li at 2.79 Å, 1 Pu at 2.86 Å and 3 K (1 at 3.26, 1 at 3.46 and 1 at 3.67 Å)", "Br2": "1 Li at 2.77 Å, 1 Pu at 2.86 Å and 3 K (1 at 3.28, 1 at 3.47 and 1 at 3.73 Å)", "Br3": "1 Li at 2.70 Å, 1 Pu at 2.87 Å and 2 K at 3.27 Å"}, "lowest_mixture_of_other_formulas": [{"formula": "K2PuBr5", "space_group": "Pnma", "share_of_atoms": 0.8, "formation_energy_eV_per_atom": -2.012, "structure_is_by_analogy": true}, {"formula": "LiBr", "space_group": "Fm-3m", "share_of_atoms": 0.2, "formation_energy_eV_per_atom": -1.736, "structure_is_from": "the Materials Project"}], "energy_above_that_mixture_meV_per_atom": 32}, "notes_on_the_results": {"notes": ["Through its 6 Br, Li shares corners with 6 Pu. Through its 6 Br, Pu shares corners with 6 Li. That count leaves out K.", "The magnetic order is undecided, since the lowest states are too close to rank with confidence. The spins lie 7.4 Å or more apart and hardly couple, so they would be paramagnetic at all but the lowest temperatures.", "The band gap is direct, at the zone-boundary point k = (0.5, 0.5, −0.5). Both edges of the gap belong to the majority spin. The valence bands are as high at the zone-boundary point k = (0.5, 0, 0), to within 0.01 eV. r²SCAN puts the filled 5f levels of plutonium too high and the empty ones too low, so the real gap may be much wider than r²SCAN's, as it was by 1.5 to 2 eV in our tests of three dioxides. Here k is in the reciprocal axes of the conventional cell."]}, "run_times": {"relaxation_and_ground_state": ["The learned potential PET-OMat, first guess at the structure, which DFT may not use (20 atoms): 8 s on 4 vCPUs (Intel Xeon).", "r²SCAN+rVV10 single point, 11 runs (spin-polarised): from 28 s (20 atoms, 18 k-points) to 8.3 min (20 atoms, 72 k-points) on 16 vCPUs, summing to 24 min.", "r²SCAN+rVV10 single point (20 atoms, 12 k-points, spin-polarised, light settings): 92 s on 4 vCPUs (Intel Xeon).", "r²SCAN+rVV10 relaxation, with its SCF unconverged (20 atoms, 18 k-points, spin-polarised): 3.1 min on 16 vCPUs (Intel Xeon).", "r²SCAN+rVV10 relaxation (20 atoms, 18 k-points, spin-polarised, 7 steps): 4.8 min on 16 vCPUs (AMD EPYC).", "r²SCAN+rVV10 single point with band energies, 3 runs (20 atoms, spin-polarised): from 2.1 min (12 k-points, bands at 18 k-points) to 13 min (64 k-points, bands at 54 k-points) on 16 vCPUs, summing to 24 min.", "r²SCAN+rVV10+SOC single point with band energies, 2 runs (20 atoms, 12 k-points): 13 min (with a search for the band edges over many further k-points) and 14 min (bands at 18 k-points) on 16 vCPUs.", "Together these used 22 vCPU-hours."]}}